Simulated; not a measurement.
{"formula": "LiOH", "space_group": "P4/nmm", "property": "lattice thermal conductivity", "of": {"temperature_K": 300}, "method": {"name": "the phonons' Boltzmann equation with three-phonon, four-phonon and isotope scattering, and wave-like tunnelling between branches, on forces from r²SCAN+rVV10", "program": "The DFT code, phono3py 4.13 and FourPhonon 1.3, with our own scripts for the force constants", "known_error": "In our tests near 300 K, some in PBEsol, crystals that were too anharmonic for this method or had imaginary modes came out at 0.3 to 4 times the measured value."}, "notes": ["Wavevectors q are in the reciprocal axes of the conventional cell.", "The remaining notes are on the crystal's structure and ground state.", "A real form can lie above another if it is made at high pressure or temperature. DFT can also misrank two forms, as r²SCAN puts rutile above anatase, and hcp Co above bcc.", "The gap in r²SCAN+rVV10 is typically 20 to 30% too narrow, by our tests."], "caution": "Some of these results are doubtful; see the notes after them.", "structure": {"origin_choice": 2, "cell": {"a": 3.497, "c": 4.17}, "sites": [["Li", "2a", 0.75, 0.25, 0], ["O", "2c", 0.25, 0.25, 0.2028], ["H", "2c", 0.25, 0.25, 0.4332]], "relaxed_in": "r²SCAN+rVV10", "starting_structure": "a measured one from the Crystallography Open Database"}, "values": {"conductivity_W_per_m_K": null}, "ground_state": {"method": "r²SCAN+rVV10", "program": "dft", "energy_above_hull_meV_per_atom": 7, "magnetic_order": "none"}, "notes_on_the_results": {"notes": ["The conductivity isn't settled, since the calculation gives its phonons a mean width of 71.4% of their frequencies, counting none as over 100%, which is too wide for the method, whose limit is 8%. That width may be the method's error, since the crystal has stiff bonds, with phonons up to 3835 cm⁻¹, and where such bonds swing, as in a molecular ion, this method can overstate four-phonon scattering. Without four-phonon scattering, whose calculated rates are unsure once they are so high, the mean width would be 3.6%. The fitted force constants give no imaginary phonon.", "Much of the heat would pass by tunnelling between modes, which this method overestimates in a crystal of weakly bound layers, chains or molecules. The solution itself came to 4.24 W/(m K), as a mean over directions. That and the figures below may be far off, and count as no values. In our tests, crystals that were too anharmonic mostly came out at 0.4 to 0.9 times their measured conductivities, but CuI at 4 times. The force constants were fitted to the forces in 108 randomly displaced supercells, with Born charges found by perturbation theory with r²SCAN.", "By direction, the solution came to 3.12 W/(m K) in the plane of a and b, and 6.46 along c. Across weak bonds the value is the least sure: in three layered crystals, other random supercells moved it by 11 to 24%, and the ratio of the best direction to the worst by up to 37%.", "The heat capacity is 3.10 MJ/(m³ K). In displacements as large as classical thermal motion's, the cubic forces are 28% of the harmonic ones. The strongest bonds set that figure, which says little of a loosely held atom. Over all the modes, most of which carry little heat, the phonons' widths are on average 71.4% of their frequencies, and would be 3.6% without four-phonon scattering. Four-phonon collisions make 62% of the scattering of those that carry the heat.", "Half of the heat is carried by phonons below 76 cm⁻¹, and nine tenths below 192, in a spectrum that reaches 3835 and whose widest gap runs from 794 to 3822. Half is carried by free paths of over 10 nm, in modes that hold 0.50% of the heat capacity. Half is carried by phonons that are faster than 5.0 km/s, and half by those that live longer than 2.3 ps. These medians follow whichever modes still carry the heat, so more scattering can raise them. Those figures are of the mean over directions. In the worst one, half of the heat is carried by modes that hold 0.29% of the heat capacity, and the carriers' velocities have a median component that way of 4.7 km/s, and their lifetimes a median of 2.2 ps. In the best, those are 0.12%, 3.0 km/s and 2.6 ps.", "By frequency, in steps of 50 cm⁻¹ from zero, the shares of the heat are 24, 45, 14, 7, 4 and 1%, with 5% above 300. By branch, counted from the lowest at each wavevector, the first 6 carry 11, 33, 50, 1, 0 and 1%, and the other 12 together 4%.", "These are the 8 modes with the largest shares of the heat on this mesh of 1,859 wavevectors, each with its number of equivalent wavevectors, its frequency, speed and lifetime, and their joint share: branch 3 at q = (1/13, 0, 1/11), ×8, 52 cm⁻¹, 6.4 km/s, 5.6 ps, 7.0%; branch 2 at q = (1/13, 0, 0), ×4, 38 cm⁻¹, 5.1 km/s, 15 ps, 6.8%; branch 3 at q = (1/13, 0, 0), ×4, 50 cm⁻¹, 6.7 km/s, 7.4 ps, 5.9%; branch 2 at q = (1/13, 0, 1/11), ×8, 39 cm⁻¹, 5.0 km/s, 7.2 ps, 5.5%; branch 3 at q = (1/13, 1/13, 1/11), ×8, 78 cm⁻¹, 7.1 km/s, 3.8 ps, 5.3%; branch 3 at q = (1/13, 1/13, 2/11), ×8, 82 cm⁻¹, 6.7 km/s, 3.1 ps, 3.3%; branch 3 at q = (1/13, 1/13, 0), ×4, 77 cm⁻¹, 7.2 km/s, 3.8 ps, 3.0%; branch 2 at q = (2/13, 0, 1/11), ×8, 75 cm⁻¹, 4.9 km/s, 4.6 ps, 2.6%. The modes nearest Γ also stand for the longer waves that the mesh misses, so their shares, and those of the lowest frequencies, depend on the mesh. The four-phonon rates are sampled at random, so the lifetime and share of a mode that is scattered mostly that way can be far off.", "It would be 183% higher without four-phonon scattering, the same with one isotope of each element, and the same by relaxation times, which treat every collision as resisting the flow. The rise without four-phonon scattering is more than those collisions' share suggests, partly since it rests on modes with little other scattering, which are sampled coarsely. Tunnelling between modes gives 57% of it, or 2.4 W/(m K), which is left out of the shares of the heat above. Our own correction for the longest sound waves, which phono3py's mesh samples poorly, gives 6% of the conductivity. In grains of 100 nm, whose walls scatter every phonon, it is 3.92 W/(m K), or 92% as much. That includes 2.4 W/(m K) of tunnelling, which was calculated again with the walls' scattering added to the modes' widths. Of the heat in those grains, tunnelling aside, half is carried below 78 cm⁻¹ and nine tenths below 211, and the lowest three branches carry 92%. With tunnelling, the conductivity within such a grain is 2.69 W/(m K) along a, 2.69 along b and 6.39 along c. Tunnelling isn't calculated again for the mean values without four-phonon scattering and with one isotope of each element, but is held at 2.4 W/(m K).", "By the fitted force constants, the lowest optical mode at Γ is 288 cm⁻¹, moving the atoms mostly perpendicular to c, with 91% of its kinetic energy on O; and the lowest mode of the waves that double the cell, at Z, is 36 cm⁻¹, moving the atoms mostly perpendicular to c, with 68% of its kinetic energy on O and 28% on Li. Under 40 cm⁻¹ the fit can be off by tens of cm⁻¹, and can hide a weak instability. A mode can be low because its atoms are heavy, so these shares needn't show which atom is held most loosely.", "At 300 K its phonons are strongly damped. Heat then also shifts their frequencies, which is left out, and can change the value by a third or more. The widths and the four-phonon share may be too high, and the conductivity too low, since the crystal has stiff bonds, with phonons up to 3835 cm⁻¹, and where such bonds swing, as in a molecular ion, this method can overstate four-phonon scattering. Hydrogen's zero-point motion is large, and its effect on the force constants is left out. In our test, r²SCAN gave LiH 1.5 times its measured conductivity, and NaH 3 times a pressed pellet's.", "In its harmonic spectrum, by frozen waves, a mode at Γ or on the zone's boundary is too soft, beside the calculation's noise, to be sure of its frequency or that it's real.", "The remaining notes are on the crystal's structure and ground state.", "Its volume ends 6% smaller than in the measured structure from which it began. The calculation leaves out thermal and zero-point expansion.", "The crystal lies 7 meV per atom above another structure of this formula, one from our own calculations in space group P4_2/mbc."]}, "run_times": {"this_property": ["Drawing of randomly displaced supercells: 1 s on 4 vCPUs (AMD EPYC).", "r²SCAN+rVV10 single point, 112 runs: from 3 s (18 atoms, 18 k-points) to 11 s (30 atoms, 16 k-points) on 4 vCPUs (AMD EPYC), summing to 12 min.", "r²SCAN DFPT permittivity and Born charges with their ground state (6 atoms, 192 k-points, further k-points of its own for the field's response): 6 s on 4 vCPUs (AMD EPYC).", "phono3py and FourPhonon, phonon Boltzmann transport with three-phonon scattering and randomly sampled four-phonon processes, after a fit of force constants to given forces (6 atoms, 1,859 three-phonon q-points): 2.9 min on 16 vCPUs (AMD EPYC).", "Together these used 94 vCPU-minutes."]}}